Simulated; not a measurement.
{"formula": "LiBa4Ga5Se12", "space_group": "P-42_1c", "property": "relaxed structure and ground state", "method": {"name": "PBEsol", "program": "dft", "in_general": "The crystal is relaxed with density functional theory in a plane-wave PAW code, using PBEsol, a GGA functional, with spin. DFT starts from a learned potential's guess (PET-MAD or PET-OMat) where that lies near the starting structure, and from the starting structure too where the guess goes far. A few collinear magnetic orders are tried wherever a moment survives, and the relaxation keeps the starting symmetry unless such an order lowers it. All this is at 0 K, for perfectly ordered crystals, without zero-point energy, spin–orbit coupling, a Hubbard U or long-range dispersion forces."}, "values": {"volume_Å3_per_atom": 27.06, "density_g_per_cm3": 5.17, "formation_energy_eV_per_atom": -1.22, "band_gap_eV": 1.86, "least_direct_gap_eV": 1.86, "magnetic_order": "none"}, "structure": {"cell": {"a": 13.564, "c": 6.472}, "sites": [["Li", "2a", 0, 0, 0], ["Ba", "8e", 0.0196, 0.3069, 0.0482], ["Ga", "2b", 0, 0, 0.5], ["Ga", "8e", 0.1427, 0.7553, 0.5494], ["Se", "8e", 0.0126, 0.6403, 0.5472], ["Se", "8e", 0.0968, 0.9031, 0.7371], ["Se", "8e", 0.1947, 0.7947, 0.2024]], "relaxed_in": "PBEsol", "starting_structure": "a measured one from the Crystallography Open Database", "before_relaxation": {"space_group": "P-42_1c", "cell": {"a": 13.591, "c": 6.515}, "sites": [["Li", "2a", 0, 0, 0], ["Ba", "8e", 0.0224, 0.2997, 0.0478], ["Ga", "2b", 0, 0, 0.5], ["Ga", "8e", 0.1416, 0.7566, 0.553], ["Se", "8e", 0.0123, 0.6405, 0.5455], ["Se", "8e", 0.0896, 0.9, 0.7392], ["Se", "8e", 0.196, 0.7919, 0.2097]]}}, "measured": ["Measured at 93 K: a = 13.591 Å and c = 6.515 Å (Yin et al., Dalton Transactions, 2012; COD 7018053). The relaxed volume is 1.1% smaller. In the measured cell, the relaxed fractional coordinates put every atom within 0.11 Å of its measured place."], "notes_on_the_results": {"notes": ["Relaxed LiBa₄Ga₅Se₁₂: space group P-42_1c, 44 atoms in the primitive cell, 27.06 Å³ per atom, 5.17 g/cm³", "Neighbours: Li has 4 Se at 2.52 Å [LiSe₄ tetrahedron, angles 95 to 117°]. Ba has 9 Se (7 at 3.24 to 3.37 and 2 at 3.83 to 4.20 Å), 3 Ga (1 at 3.79, 1 at 4.00 and 1 at 4.01 Å) and 1 Li at 4.18 Å [1 more Se at 4.81 Å]. Ga1 and Ga2 have 4 Se at 2.36 to 2.43 Å [GaSe₄ tetrahedron, angles 101 to 114°]. Se1 has 1 Ga at 2.36 Å and 4 Ba at 3.24 to 3.35 Å. Se2 has 2 Ga at 2.41 and 2.43 Å, 1 Li at 2.52 Å and 2 Ba at 3.34 and 3.83 Å. Se3 has 2 Ga at 2.41 and 2.43 Å (107° apart) and 3 Ba (1 at 3.36, 1 at 3.37 and 1 at 4.20 Å). The shortest Li–Ga distance is 3.24 Å and Ga–Ga 3.86 Å.", "Formation energy: −1.220 eV per atom, from bcc Li (space group Im-3m), bcc Ba (space group Im-3m), α-Ga (space group Cmce) and trigonal Se (space group P3_121).", "Magnetism: no moments survive from a start with parallel spins.", "Band gap (PBEsol): 1.86 eV, direct, at Γ."]}, "run_times": {"this_calculation": ["The learned potential PET-MAD, first guess at the structure, which DFT may not use (44 atoms): 14 s on 4 vCPUs (Intel Xeon).", "PBEsol single point, 2 runs (44 atoms): 54 s (8 k-points, spin-polarised) and 1.7 min (32 k-points) on 4 vCPUs.", "PBEsol relaxation (44 atoms, 8 k-points, 5 steps): 17 s on 16 vCPUs (AMD EPYC).", "PBEsol single point with band energies (44 atoms, 8 k-points, bands at 46 k-points): 82 s on 16 vCPUs (AMD EPYC).", "PBEsol single point with band energies (44 atoms, 8 k-points, bands at 5 k-points): 2.6 min on 4 vCPUs (Intel Xeon).", "Together these used 48 vCPU-minutes."]}}